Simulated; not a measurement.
{"formula": "HfP2S6", "space_group": "P4_2/m", "property": "band gap", "method": {"name": "HSE06, without phonons or spin–orbit coupling, but for the values that name the coupling", "program": "dft", "known_error": "In our tests on 150 semiconductors to which it gave 1 to 4 eV, HSE06 missed the measured gap by 0.3 eV on average, and was up to about 1 eV too narrow in ionic ones."}, "notes": ["HSE06's band edges were sought on its k-mesh, at points where the ground state's bands lie at or near their edges, and where its own levels pointed to a narrower gap. So a place that symmetry doesn't fix is usually taken from those bands, and is only rough.", "The change that spin–orbit coupling makes to the gap is from HSE06 made self-consistent with it.", "Coordinates of k are in the reciprocal axes of the conventional cell."], "caution": "The crystal's structure or ground state is in some doubt; see the notes after the results.", "values": {"band_gap_eV": 2.72, "gap_type": "indirect", "valence_top_at": "Γ", "conduction_bottom_at": "M", "least_direct_gap_eV": 3.07, "least_direct_gap_at": "near k = (0.28, 0.06, 0)", "band_gap_with_spin_orbit_eV": 2.7, "least_direct_gap_with_spin_orbit_eV": 3.06}, "structure": {"cell": {"a": 6.779, "c": 9.53}, "sites": [["Hf", "2e", 0, 0, 0.25], ["P", "4j", 0.0545, 0.3421, 0], ["S", "4j", 0.1816, 0.8424, 0], ["S", "8k", 0.2057, 0.3045, 0.1798]], "relaxed_in": "r²SCAN", "starting_structure": "a guess, made by putting other elements into another crystal's structure, and relaxing or resizing it with learned potentials"}, "ground_state": {"method": "r²SCAN", "program": "dft", "energy_above_hull_meV_per_atom": 25, "band_gap_eV": 2.11, "band_gap_with_spin_orbit_eV": 2.09, "magnetic_order": "none"}, "notes_on_the_results": {"notes": ["The remaining notes are on the crystal's structure and ground state.", "The crystal lies 25 meV per atom above another structure of this formula, one from the Materials Project in space group Fdd2."]}, "run_times": {"this_property": ["HSE06 single point with band energies, 2 runs (18 atoms): 12 s (8 k-points, bands at 1 k-point) and 25 s (32 k-points, bands at 2 k-points) on 16 vCPUs (AMD EPYC).", "HSE06+SOC single point with band energies (18 atoms, 8 k-points, bands at 1 k-point): 50 s on 16 vCPUs (AMD EPYC).", "Together these used 23 vCPU-minutes."]}}